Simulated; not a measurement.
{"formula": "C2H8I3NSn", "space_group": "Pna2_1", "property": "relaxed structure and formation energy", "method": {"name": "r²SCAN+rVV10", "program": "dft", "known_error": "On molecular and organic crystals with hydrogen in our tests, none with a Hubbard U, it put 14 formation energies 0.1 eV per atom below their measured enthalpies, and made volumes 5% too small, on average. Its competing phases and elements may have used any of our builds. Put on one zero, their energies agreed within 0.13 meV per atom in nine of ten, but about one magnetic run in fifty ended in another state."}, "notes": ["The values with spin–orbit coupling rest on a further run, with no atom moved. All the others leave it out.", "The hull is built from a list of measured and predicted phases of these elements, in the same method. Most of those were relaxed by a learned potential and then loosely by DFT, which in a few left the potential's cell as it was.", "The formation energy leaves out zero-point energy, which matters with so much hydrogen, and in our tests those of compounds rich in N–H bonds lay 0.06 to 0.19 eV per atom below their measured enthalpies.", "An organic compound can lie far above the hull and still keep, since its bonds change only over high barriers.", "The groups are judged by their atoms' distances, and leave out bonds to metals.", "A label such as H1 counts that element's sites, in the structure's order.", "The gap in r²SCAN+rVV10 is typically 20 to 30% too narrow, by our tests.", "With spin–orbit coupling a gap in r²SCAN+rVV10 is usually too narrow, so it needn't be nearer the real one than the gap without."], "caution": "Some of these results are doubtful; see the notes after them.", "values": {"formation_energy_eV_per_atom": -0.34, "energy_above_hull_meV_per_atom": 51, "cohesive_energy_eV_per_atom": 3.45, "band_gap_eV": 2.91, "gap_is_direct": true, "least_direct_gap_eV": 2.91, "density_g_per_cm3": 3.57, "volume_Å3_per_atom": 16.91, "magnetic_order": "none", "formation_energy_with_spin_orbit_eV_per_atom": -0.334, "band_gap_with_spin_orbit_eV": 2.78, "least_direct_gap_with_spin_orbit_eV": 2.81, "covalent_groups_of_non_metals_per_formula_unit": {"C2H8N": 1}, "dimensions_of_bonding": 1, "is_polar": true, "nearest_neighbours_Å": {"N–H": 1.03, "H–C": 1.09, "H–I": 2.91, "Sn–I": 3.01}, "neighbours": {"N": "2 H at 1.03 Å (106° apart) and 2 C at 1.49 Å (C–N–C 113°)", "H1, H2, H4, H5, H6 and H7": "1 C at 1.09 Å", "H3 and H8": "1 N at 1.03 Å, facing 1 I at 2.91 to 2.95 Å (N–H···I 134 to 141°)", "Sn": "6 I at 3.01 to 3.48 Å [SnI₆ octahedron, uneven bonds, angles 80 to 108°]", "C1 and C2": "3 H at 1.09 Å and 1 N at 1.49 Å", "I1": "1 H at 2.91 Å (bonded to another atom) and 2 Sn at 3.01 and 3.48 Å (Sn–I–Sn 78°)", "I2": "2 Sn at 3.02 and 3.39 Å (79° apart)", "I3": "1 H at 2.95 Å (bonded to another atom) and 2 Sn at 3.04 and 3.34 Å (Sn–I–Sn 79°)"}, "lowest_mixture_of_other_formulas": [{"formula": "NH4I", "space_group": "P4/nmm", "share_of_atoms": 0.4, "formation_energy_eV_per_atom": -0.499, "structure_is_from": "the Materials Project"}, {"formula": "CH4", "space_group": "I-43m", "share_of_atoms": 0.333, "formation_energy_eV_per_atom": -0.258, "structure_is_from": "the Materials Project"}, {"formula": "SnI2", "space_group": "P3m1", "share_of_atoms": 0.2, "formation_energy_eV_per_atom": -0.523, "structure_is_by_analogy": true}, {"formula": "C", "share_of_atoms": 0.067}], "energy_above_that_mixture_meV_per_atom": 51}, "measured": ["The calculation began from the structure of COD 8103985 (Zeitschrift für Kristallographie - New Crystal Structures 211, 48, 1996).", "Measured: volume 17.76 Å³/atom (diffraction)."], "structure": {"cell": {"a": 14.314, "b": 8.693, "c": 8.151}, "sites": [["N", "4a", 0.185, 0.0733, 0], ["H", "4a", 0.0621, 0.9463, 0.0379], ["H", "4a", 0.1081, 0.079, 0.7808], ["H", "4a", 0.1581, 0.1769, 0.0385], ["H", "4a", 0.2077, 0.955, 0.7789], ["H", "4a", 0.1376, 0.9595, 0.2122], ["H", "4a", 0.1678, 0.8371, 0.0434], ["H", "4a", 0.2226, 0.1591, 0.7675], ["H", "4a", 0.2538, 0.0735, 0.0366], ["Sn", "4a", 0.0032, 0.508, 0.1976], ["C", "4a", 0.1807, 0.0661, 0.8178], ["C", "4a", 0.1343, 0.9442, 0.08], ["I", "4a", 0.0766, 0.7565, 0.5061], ["I", "4a", 0.1083, 0.2806, 0.4077], ["I", "4a", 0.1702, 0.4941, 0.9122]], "relaxed_in": "r²SCAN+rVV10", "before_relaxation": {"source": "a measured one from the Crystallography Open Database", "space_group": "Pna2_1", "cell": {"a": 14.637, "b": 8.786, "c": 8.288}, "sites": [["N", "4a", 0.1727, 0.0708, 0], ["H", "4a", 0.1006, 0.8877, 0.0622], ["H", "4a", 0.107, 0.088, 0.7899], ["H", "4a", 0.1335, 0.1443, 0.0308], ["H", "4a", 0.1432, 0.9233, 0.8247], ["H", "4a", 0.1561, 0.9576, 0.2061], ["H", "4a", 0.2064, 0.8623, 0.0731], ["H", "4a", 0.2112, 0.0511, 0.7701], ["H", "4a", 0.2301, 0.1049, 0.0139], ["Sn", "4a", 0, 0.4974, 0.1999], ["C", "4a", 0.1572, 0.0298, 0.8318], ["C", "4a", 0.1577, 0.9329, 0.0933], ["I", "4a", 0.0883, 0.7401, 0.4947], ["I", "4a", 0.0891, 0.2603, 0.4034], ["I", "4a", 0.166, 0.4987, 0.9428]]}}, "notes_on_the_results": {"notes": ["DFT reaches this structure both by itself and after a learned potential has taken the relaxation's first steps. No distortion of lower symmetry was looked for, except any that an order of spins or orbitals brings, so the crystal may be unstable against one.", "The crystal's relaxation moved far from the starting structure.", "Through its 6 I, Sn shares faces with 2 Sn. That count leaves out N and C.", "The strongest bonds, judged by their lengths, form chains and separate C₂H₈N groups, and the shortest contact between those is H–H at 2.86 Å. That joins two of one kind of part, and not parts of different kinds. Between atoms other than H it is N–I at 3.73 Å.", "The formation energy is relative to N₂ molecules, H₂ molecules, grey Sn, graphite and solid I₂.", "No moments survive from a start with parallel spins.", "The band gap is direct, at Γ. The conduction bands are as low at a point near k = (0, 0, 0.3), to within 0.01 eV. Here k is in the reciprocal axes of the conventional cell.", "Its band edges weren't searched for again with spin–orbit coupling, so its gap with that may be too wide."]}, "run_times": {"relaxation_and_ground_state": ["The learned potential PET-MAD, first guess at the structure, which DFT may not use (60 atoms): 40 s on 4 vCPUs (AMD EPYC).", "r²SCAN+rVV10 single point, 3 runs (60 atoms, 8 k-points): from 10 s to 17 s (spin-polarised) on 16 vCPUs (AMD EPYC), summing to 43 s.", "r²SCAN+rVV10 relaxation, 3 runs (60 atoms): from 38 s to 41 s (both of those: 8 k-points, 10 steps) on 16 vCPUs (AMD EPYC), summing to 2.0 min.", "r²SCAN+rVV10 single point with band energies, 3 runs (60 atoms, 12 k-points): from 33 s (bands at 27 k-points) to 86 s (bands at 75 k-points) on 16 vCPUs (AMD EPYC), summing to 2.7 min.", "r²SCAN+rVV10+SOC single point with band energies (60 atoms, 8 k-points, bands at 14 k-points): 93 s on 16 vCPUs (AMD EPYC).", "Together these used 1.9 vCPU-hours."]}}